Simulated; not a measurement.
{"formula": "LaCu6In6", "space_group": "Immm", "property": "plasma frequency and Fermi velocity", "method": {"name": "r²SCAN", "program": "The DFT code and BoltzTraP2 26.3.1", "known_error": "In our tests on 28 metals, its plasma frequencies missed the measured ones by 13% in the median and were mostly too high, most of all in the magnets Fe and FeSn, at 1.7 and 2.6 times the measured."}, "notes": ["BoltzTraP2 interpolated the bands from 390 irreducible k-points. The sums over the Fermi surface are at 300 K, without spin–orbit coupling. The plasma frequency is Drude's, unscreened. All electrons are taken to have one mean free path λ, which isn't calculated. Correlations that make electrons heavier are left out."], "values": {"plasma_frequency_eV": 5.02, "rms_fermi_velocity_1e5_m_per_s": 8.54, "resistivity_times_mean_free_path_1e-16_ohm_m2": 17.4, "lowest_plasma_frequency_eV": 4.53, "highest_plasma_frequency_eV": 5.77, "resistivity_times_mean_free_path_along_best_axis_1e-16_ohm_m2": 13.1, "resistivity_times_mean_free_path_along_worst_axis_1e-16_ohm_m2": 21.2}, "structure": {"cell": {"a": 5.442, "b": 9.217, "c": 9.327}, "sites": [["La", "2a", 0, 0, 0], ["Cu", "4h", 0, 0.2646, 0.5], ["Cu", "8k", 0.25, 0.25, 0.25], ["In", "4g", 0, 0.3402, 0], ["In", "4i", 0, 0, 0.3456], ["In", "4j", 0.5, 0, 0.1906]], "relaxed_in": "r²SCAN", "starting_structure": "a calculated one from the Alexandria database"}, "ground_state": {"method": "r²SCAN", "program": "dft", "energy_above_hull_meV_per_atom": 20, "magnetic_order": "none"}, "notes_on_the_results": {"notes": ["The plasma frequency is 5.77 eV along a, 4.66 along c and 4.53 along b, with a root mean square of 5.02. On their own k-mesh, these sums have 0.24 states per eV and atom at the Fermi level.", "The resistivity times λ is 13.1 × 10⁻¹⁶ Ω m² along a, 20.4 along c and 21.2 along b, with a harmonic mean of 17.4."]}, "run_times": {"this_property": ["r²SCAN single point with band energies, 5 runs (13 atoms, 180 k-points): from 10 s (bands at 59 k-points) to 41 s (bands at 320 k-points) on 16 vCPUs (AMD EPYC), summing to 2.1 min.", "BoltzTraP2, band interpolation and Boltzmann transport, 3 runs (13 atoms, 6 bands): from 7 s (59 irreducible k-points) to 9 s (390 irreducible k-points) on 4 vCPUs (Intel Xeon), summing to 25 s.", "Together these used 35 vCPU-minutes."]}}